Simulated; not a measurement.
{"material": "F-43m ZnS(110) on R3m KNO₃(11-20)", "family": "junctions of semiconductors and insulators", "design": {"substrate": "KNO3", "film": "ZnS", "fit": 1}, "method": "One abrupt interface between two stoichiometric slabs in vacuum, at 0 K, with the film strained to the substrate. Indices are on the axes of each space group's standard setting. Each crystal was relaxed beforehand in r²SCAN+rVV10 in VASP. The learned potential PET-MAD ranked its faces and endings, and with D3 chose the arrangement, and but for magnetic metals and some other magnets set the film's thinning and inner displacements and each slab's far face, which DFT holds as they are. r²SCAN+rVV10 in our DFT code (PAW, 480 eV, dipole correction) relaxed up to 6 Å on each side of the interface, and the same atoms of each slab alone, for up to three pairs of endings. The values are those of the pair with the highest work of separation less the cost of its two cuts, which is the potential's less what the bare slabs gain in DFT. Band edges are those of the unstrained bulk crystals in HSE06, plus any spin–orbit shift from r²SCAN in VASP, lined up by the atoms' potentials in each slab's middle, and followed to the interface along any field there.", "check_against_measurements": {"summary": "The valence offsets were compared with published measurements on 103 pairs, whatever face was measured, and the conduction offsets on 40, many of them derived from measured gaps. They were 0.91 and 0.93 eV off (root mean square). Half of the valence offsets were within 0.38 eV, but 19 missed by over 1 eV, and the worst by 3.9 eV. Sorted afterwards, those with a face that is said to be made neutral by a partly filled plane, or with a warning of a field, did no better than predicting no change, and those with a gap of over 6 eV were about 1.2 eV off. The work and the dipole are unchecked. About a fifth of the library was added after this comparison: most of its magnets, ordered alloys and semimetals, every crystal of over 24 atoms, and those with Pr, Nd or a noble gas.", "properties": {"valence offset": {"bar": "missed, with a mean error in a change of 0.92 eV, against a bar of 0.35 and 1.76 for predicting no change", "least_change_taken_as_resolved": "0.95 eV"}, "conduction offset": {"bar": "missed, with a mean error in a change of 0.70 eV, against a bar of 0.35 and 1.42 for predicting no change", "least_change_taken_as_resolved": "0.95 eV"}}}, "known_limit": "Our DFT code often warns that a k-mesh, which is shifted off Γ, lacks the crystal's symmetry. For 107 bulk crystals with that warning, the HSE06 gaps were within 0.1 eV of VASP's. Its effect on the slabs is untested.", "warnings": ["Nothing tests how far the two crystals would react in time, or whether this interface could be grown. Other faces, endings or oxygen contents can give very different values."], "caution": "Some of these results are doubtful; see the notes after them.", "substrate": {"formula": "KNO3", "space_group": "R3m", "lattice_lengths_A": [5.436, 5.436, 8.236], "face": "(11-20)", "cells_in_the_ending": 1, "outer_planes_before_relaxing": "O, KNO at 1.1 Å, O at 2.2 Å, O at 2.7 Å", "on_the_relaxed_bare_face": "each element's outermost atom lies at a depth of 0.0 Å for O, 0.8 Å for K and 0.9 Å for N", "hse06_gap_eV": 5.05, "r2scan_rvv10_gap_without_spin_orbit_coupling_eV": 3.55, "spin_orbit_coupling_included": false, "bare_ionisation_energy_eV": 7.62, "bare_electron_affinity_eV": 2.57}, "film": {"formula": "ZnS", "space_group": "F-43m", "lattice_lengths_A": [5.37, 5.37, 5.37], "face": "(110)", "cells_in_the_ending": 1, "outer_planes_before_relaxing": "ZnS, ZnS at 1.9 Å", "on_the_relaxed_bare_face": "each element's outermost atom lies at a depth of 0.0 Å for S and 0.6 Å for Zn", "note": "The lattice lengths are the unstrained crystal's, and the bare levels the strained film's.", "hse06_gap_eV": 3.4, "r2scan_rvv10_gap_without_spin_orbit_coupling_eV": 2.7, "spin_orbit_coupling_included": true, "bare_ionisation_energy_eV": 6.77, "bare_electron_affinity_eV": 3.37}, "fit": "5 cells of ZnS(110) on 4 of KNO₃(11-20), with [1-11] along [1-100], in 103.4 Å² and 240 atoms; the film is strained by +1.2% and +0.2% in the plane and −0.4% along its normal", "values": {"valence_offset_eV": 2.14, "conduction_offset_eV": 0.49, "work_of_separation_J_per_m2": 0.34, "shortest_distance_across_A": 2.15, "interface_dipole_eV": 1.29, "alignment": "staggered (type II), with the lower conduction edge in KNO₃ and the higher valence edge in ZnS"}, "standard_errors": {}, "definitions": {"valence_offset_eV": "The film's valence edge less the substrate's.", "conduction_offset_eV": "The film's conduction edge less the substrate's.", "work_of_separation_J_per_m2": "The energy to part the interface into two relaxed slabs, with the film still strained.", "shortest_distance_across_A": "The shortest distance between an atom of the substrate and one of the film.", "interface_dipole_eV": "How far joining raises the film's levels against the substrate's, from where a common vacuum level puts them."}, "search": ["the learned potential PET-MAD, with D3's dispersion, relaxed 32 placings, and has a work of separation of 0.35 J/m² for this one", "KNO₃ ends, before relaxing and in one cell of its face, in O, KNO at 1.1 Å, O at 2.2 Å, O at 2.7 Å", "ZnS ends, before relaxing and in one cell of its face, in ZnS, ZnS at 1.9 Å"], "other_endings": [], "bonding": "shortest distance across 2.15 Å (Zn–O, the film's atom first); contacts within 1.17 times their covalent radii and 0.7 Å of both atoms' shortest: Zn–O 1.9 per nm² at 2.15–2.16 Å, S–K 3.9 per nm² at 3.03–3.38 Å, Zn–K 1.0 per nm² at 3.45 Å", "structure": {"cell_A": [[-7.087, 6.199, 0.0], [-9.592, -6.199, 0.0], [0.0, 0.0, 50.4]], "symbols": "O K N O O O K N O O O K N O O O K N O O O K N O O O K N O O O K N O O O K N O O O K N O O O K N O O O K N O O O K N O O O K N O O O K N O O O K N O O O K N O O O K N O O O K N O O O K N O O O K N O O O K N O O O K N O O O K N O O O K N O O O K N O O O K N O O O K N O O O K N O O Zn S Zn S Zn S Zn S Zn S Zn S Zn S Zn S Zn S Zn S Zn S Zn S Zn S Zn S Zn S Zn S Zn S Zn S Zn S Zn S Zn S Zn S Zn S Zn S Zn S Zn S Zn S Zn S Zn S Zn S Zn S Zn S Zn S Zn S Zn S Zn S Zn S Zn S Zn S Zn S Zn S Zn S Zn S Zn S Zn S Zn S Zn S Zn S Zn S Zn S", "substrate_atoms": 140, "positions_from_the_learned_potential_A": [[-9.23, 4.58, 6.59], [-0.05, 0.01, 7.45], [-9.25, 3.73, 7.51], [-8.55, 2.7, 7.44], [-9.95, 3.95, 8.54], [-10.56, 0.82, 9.1], [-7.77, 3.03, 10.18], [-10.09, 0.39, 10.18], [-0.79, -0.42, 10.16], [-10.55, 0.8, 11.27], [-9.92, 3.92, 11.84], [-7.15, 6.13, 12.93], [-9.45, 3.5, 12.93], [-8.49, 2.68, 12.93], [-9.92, 3.92, 14.02], [-10.54, 0.82, 14.56], [-7.77, 3.03, 15.65], [-10.08, 0.4, 15.65], [-0.78, -0.42, 15.65], [-10.54, 0.82, 16.74], [-9.92, 3.92, 17.28], [-7.15, 6.13, 18.37], [-9.45, 3.5, 18.37], [-8.49, 2.68, 18.37], [-9.92, 3.92, 19.46], [-10.56, 0.83, 19.92], [-7.76, 3.07, 21.1], [-10.04, 0.48, 21.0], [-0.86, -0.48, 21.18], [-10.36, 1.05, 22.07], [-10.22, 3.89, 23.28], [-7.32, 5.96, 24.04], [-9.67, 2.98, 23.92], [-8.46, 2.76, 23.76], [-10.34, 2.27, 24.73], [-14.65, -1.62, 6.59], [-12.56, 0.01, 7.45], [-5.08, 3.73, 7.51], [-4.38, 2.7, 7.44], [-5.78, 3.95, 8.54], [-6.39, 0.82, 9.1], [-3.6, 3.03, 10.18], [-5.92, 0.39, 10.18], [-13.3, -0.42, 10.16], [-6.38, 0.8, 11.27], [-5.75, 3.92, 11.84], [-12.57, -0.07, 12.93], [-5.28, 3.5, 12.93], [-4.32, 2.68, 12.93], [-5.75, 3.92, 14.02], [-6.37, 0.82, 14.56], [-3.6, 3.03, 15.65], [-5.91, 0.4, 15.65], [-13.29, -0.42, 15.65], [-6.37, 0.82, 16.74], [-5.75, 3.92, 17.28], [-12.57, -0.07, 18.37], [-5.28, 3.5, 18.37], [-4.32, 2.68, 18.37], [-5.75, 3.92, 19.46], [-6.35, 0.77, 20.05], [-13.13, -3.05, 21.15], [-5.8, 0.48, 21.13], [-13.24, -0.33, 21.34], [-6.17, 1.05, 22.19], [-5.8, 3.99, 22.91], [-12.21, 0.24, 23.92], [-5.26, 3.46, 23.9], [-4.2, 2.84, 23.79], [-5.81, 3.59, 25.04], [-10.48, -1.62, 6.59], [-8.39, 0.01, 7.45], [-10.5, -2.46, 7.51], [-9.81, -3.5, 7.44], [-11.2, -2.25, 8.54], [-2.22, 0.82, 9.1], [-9.02, -3.17, 10.18], [-1.75, 0.39, 10.18], [-9.13, -0.42, 10.16], [-2.21, 0.8, 11.27], [-11.17, -2.28, 11.84], [-8.4, -0.07, 12.93], [-10.7, -2.7, 12.93], [-9.75, -3.52, 12.93], [-11.17, -2.28, 14.02], [-2.2, 0.82, 14.56], [-9.03, -3.17, 15.65], [-1.74, 0.4, 15.65], [-9.12, -0.42, 15.65], [-2.2, 0.82, 16.74], [-11.17, -2.28, 17.28], [-8.4, -0.07, 18.37], [-10.7, -2.7, 18.37], [-9.75, -3.52, 18.37], [-11.17, -2.28, 19.46], [-2.16, 0.87, 20.09], [-9.08, -3.23, 21.13], [-1.72, 0.42, 21.17], [-9.16, -0.41, 21.01], [-2.11, 0.93, 22.25], [-10.83, -2.19, 23.14], [-8.27, 0.07, 23.66], [-10.24, -2.51, 24.2], [-9.78, -3.63, 24.38], [-10.12, -1.58, 25.09], [-6.31, -1.62, 6.59], [-4.22, 0.01, 7.45], [-6.33, -2.46, 7.51], [-5.64, -3.5, 7.44], [-7.03, -2.25, 8.54], [-14.73, 0.82, 9.1], [-11.94, 3.03, 10.18], [-14.26, 0.39, 10.18], [-4.96, -0.42, 10.16], [-14.72, 0.8, 11.27], [-7.0, -2.28, 11.84], [-4.23, -0.07, 12.93], [-6.53, -2.7, 12.93], [-5.58, -3.52, 12.93], [-7.0, -2.28, 14.02], [-14.71, 0.82, 14.56], [-11.94, 3.03, 15.65], [-14.25, 0.4, 15.65], [-4.95, -0.42, 15.65], [-14.71, 0.82, 16.74], [-7.0, -2.28, 17.28], [-4.23, -0.07, 18.37], [-6.53, -2.7, 18.37], [-5.58, -3.52, 18.37], [-7.0, -2.28, 19.46], [-14.71, 0.77, 20.18], [-4.88, -3.12, 21.03], [-14.29, 0.36, 21.29], [-4.86, -0.35, 21.17], [-14.88, 0.67, 22.34], [-7.19, -2.12, 22.57], [-4.09, 0.14, 23.88], [-6.37, -2.37, 23.5], [-5.85, -3.49, 23.57], [-6.08, -1.47, 24.32], [-11.8, -0.22, 43.26], [-11.24, 1.89, 43.81], [-4.75, 3.42, 41.88], [-13.5, -0.6, 41.79], [-12.17, -0.3, 39.89], [-10.4, -1.84, 39.94], [-10.01, 2.18, 38.03], [-13.5, -0.6, 38.03], [-12.17, -0.3, 36.14], [-11.33, 1.88, 36.13], [-4.75, 3.42, 34.24], [-13.5, -0.6, 34.24], [-12.17, -0.3, 32.35], [-10.42, -1.84, 32.35], [-4.74, 3.44, 30.45], [-13.48, -0.58, 30.44], [-12.15, -0.28, 28.49], [-10.43, -1.85, 28.58], [-4.62, 3.43, 26.78], [-13.49, -0.59, 26.64], [-6.54, 1.02, 43.26], [-5.99, 3.13, 43.81], [-9.09, -1.54, 41.88], [-8.24, 0.64, 41.79], [-6.91, 0.94, 39.89], [-5.14, -0.6, 39.94], [-4.75, 3.42, 38.03], [-8.25, 0.64, 38.03], [-6.92, 0.94, 36.14], [-6.08, 3.12, 36.13], [-9.09, -1.54, 34.24], [-8.25, 0.64, 34.24], [-6.92, 0.94, 32.35], [-5.16, -0.6, 32.35], [-9.08, -1.55, 30.45], [-8.26, 0.63, 30.48], [-6.94, 0.94, 28.56], [-5.19, -0.62, 28.66], [-8.93, -1.57, 26.84], [-8.14, 0.6, 26.68], [-10.88, -3.94, 43.26], [-10.33, -1.83, 43.81], [-3.83, -0.3, 41.88], [-2.99, 1.88, 41.79], [-11.25, -4.02, 39.89], [-9.48, -5.56, 39.94], [-9.09, -1.54, 38.03], [-2.99, 1.88, 38.03], [-11.26, -4.02, 36.14], [-10.42, -1.84, 36.13], [-3.83, -0.3, 34.24], [-2.99, 1.88, 34.24], [-11.26, -4.02, 32.35], [-9.5, -5.56, 32.35], [-3.81, -0.3, 30.51], [-2.99, 1.88, 30.46], [-11.31, -3.99, 28.5], [-9.54, -5.55, 28.64], [-3.48, -0.22, 27.28], [-2.96, 1.86, 26.59], [-5.63, -2.7, 43.26], [-5.07, -0.59, 43.81], [-8.17, -5.26, 41.88], [-7.33, -3.08, 41.79], [-5.99, -2.78, 39.89], [-11.31, 1.88, 39.94], [-3.83, -0.3, 38.03], [-7.33, -3.08, 38.03], [-6.0, -2.78, 36.14], [-5.16, -0.6, 36.13], [-8.17, -5.26, 34.24], [-7.33, -3.08, 34.24], [-6.0, -2.78, 32.35], [-11.33, 1.88, 32.35], [-8.15, -5.24, 30.49], [-7.31, -3.08, 30.46], [-6.0, -2.81, 28.49], [-11.28, 1.9, 28.48], [-14.92, 1.04, 27.21], [-7.27, -3.11, 26.62], [-7.46, 4.74, 43.26], [-9.41, -5.55, 43.81], [-10.01, 2.18, 41.88], [-9.16, 4.36, 41.79], [-7.83, 4.66, 39.89], [-6.06, 3.12, 39.94], [-8.17, -5.26, 38.03], [-9.16, 4.36, 38.03], [-7.84, 4.66, 36.14], [-9.5, -5.56, 36.13], [-10.01, 2.18, 34.24], [-9.16, 4.36, 34.24], [-7.84, 4.66, 32.35], [-6.08, 3.12, 32.35], [-10.02, 2.17, 30.42], [-9.15, 4.35, 30.46], [-7.81, 4.65, 28.55], [-6.07, 3.11, 28.57], [-9.67, 2.28, 26.79], [-9.04, 4.48, 26.62]], "relaxed_positions_A": [[-9.23, 4.58, 6.59], [-0.05, 0.01, 7.45], [-9.25, 3.73, 7.51], [-8.55, 2.7, 7.44], [-9.95, 3.95, 8.54], [-10.56, 0.82, 9.1], [-7.77, 3.03, 10.18], [-10.09, 0.39, 10.18], [-0.79, -0.42, 10.16], [-10.55, 0.8, 11.27], [-9.92, 3.92, 11.84], [-7.15, 6.13, 12.93], [-9.45, 3.5, 12.93], [-8.49, 2.68, 12.93], [-9.92, 3.92, 14.02], [-10.54, 0.82, 14.56], [-7.77, 3.03, 15.65], [-10.08, 0.4, 15.65], [-0.78, -0.42, 15.65], [-10.54, 0.82, 16.74], [-9.92, 3.92, 17.28], [-7.15, 6.13, 18.37], [-9.45, 3.5, 18.37], [-8.49, 2.68, 18.37], [-9.92, 3.92, 19.46], [-10.55, 0.85, 19.87], [-7.76, 3.08, 21.11], [-10.03, 0.48, 20.95], [-0.87, -0.48, 21.14], [-10.34, 1.07, 22.02], [-10.27, 3.89, 23.22], [-7.34, 5.95, 24.05], [-9.7, 2.99, 23.86], [-8.47, 2.79, 23.72], [-10.36, 2.27, 24.67], [-14.65, -1.62, 6.59], [-12.56, 0.01, 7.45], [-5.08, 3.73, 7.51], [-4.38, 2.7, 7.44], [-5.78, 3.95, 8.54], [-6.39, 0.82, 9.1], [-3.6, 3.03, 10.18], [-5.92, 0.39, 10.18], [-13.3, -0.42, 10.16], [-6.38, 0.8, 11.27], [-5.75, 3.92, 11.84], [-12.57, -0.07, 12.93], [-5.28, 3.5, 12.93], [-4.32, 2.68, 12.93], [-5.75, 3.92, 14.02], [-6.37, 0.82, 14.56], [-3.6, 3.03, 15.65], [-5.91, 0.4, 15.65], [-13.29, -0.42, 15.65], [-6.37, 0.82, 16.74], [-5.75, 3.92, 17.28], [-12.57, -0.07, 18.37], [-5.28, 3.5, 18.37], [-4.32, 2.68, 18.37], [-5.75, 3.92, 19.46], [-6.36, 0.78, 20.02], [-13.13, -3.03, 21.17], [-5.8, 0.48, 21.1], [-13.22, -0.29, 21.28], [-6.16, 1.05, 22.16], [-5.8, 4.01, 22.89], [-12.19, 0.26, 23.9], [-5.27, 3.47, 23.89], [-4.21, 2.84, 23.78], [-5.83, 3.6, 25.02], [-10.48, -1.62, 6.59], [-8.39, 0.01, 7.45], [-10.5, -2.46, 7.51], [-9.81, -3.5, 7.44], [-11.2, -2.25, 8.54], [-2.22, 0.82, 9.1], [-9.02, -3.17, 10.18], [-1.75, 0.39, 10.18], [-9.13, -0.42, 10.16], [-2.21, 0.8, 11.27], [-11.17, -2.28, 11.84], [-8.4, -0.07, 12.93], [-10.7, -2.7, 12.93], [-9.75, -3.52, 12.93], [-11.17, -2.28, 14.02], [-2.2, 0.82, 14.56], [-9.03, -3.17, 15.65], [-1.74, 0.4, 15.65], [-9.12, -0.42, 15.65], [-2.2, 0.82, 16.74], [-11.17, -2.28, 17.28], [-8.4, -0.07, 18.37], [-10.7, -2.7, 18.37], [-9.75, -3.52, 18.37], [-11.17, -2.28, 19.46], [-2.17, 0.88, 20.05], [-9.12, -3.27, 21.14], [-1.73, 0.43, 21.14], [-9.18, -0.42, 20.98], [-2.13, 0.92, 22.23], [-10.85, -2.16, 23.07], [-8.28, 0.09, 23.63], [-10.25, -2.48, 24.13], [-9.77, -3.6, 24.29], [-10.13, -1.57, 25.03], [-6.31, -1.62, 6.59], [-4.22, 0.01, 7.45], [-6.33, -2.46, 7.51], [-5.64, -3.5, 7.44], [-7.03, -2.25, 8.54], [-14.73, 0.82, 9.1], [-11.94, 3.03, 10.18], [-14.26, 0.39, 10.18], [-4.96, -0.42, 10.16], [-14.72, 0.8, 11.27], [-7.0, -2.28, 11.84], [-4.23, -0.07, 12.93], [-6.53, -2.7, 12.93], [-5.58, -3.52, 12.93], [-7.0, -2.28, 14.02], [-14.71, 0.82, 14.56], [-11.94, 3.03, 15.65], [-14.25, 0.4, 15.65], [-4.95, -0.42, 15.65], [-14.71, 0.82, 16.74], [-7.0, -2.28, 17.28], [-4.23, -0.07, 18.37], [-6.53, -2.7, 18.37], [-5.58, -3.52, 18.37], [-7.0, -2.28, 19.46], [-14.72, 0.78, 20.13], [-4.88, -3.12, 21.02], [-14.29, 0.37, 21.24], [-4.87, -0.35, 21.13], [-14.9, 0.65, 22.29], [-7.22, -2.09, 22.5], [-4.12, 0.15, 23.9], [-6.41, -2.37, 23.43], [-5.93, -3.52, 23.49], [-6.1, -1.49, 24.25], [-11.8, -0.23, 43.23], [-11.24, 1.88, 43.78], [-4.75, 3.4, 41.86], [-13.5, -0.62, 41.76], [-12.17, -0.32, 39.86], [-10.4, -1.86, 39.91], [-10.01, 2.17, 38.0], [-13.5, -0.62, 38.0], [-12.17, -0.31, 36.11], [-11.33, 1.86, 36.11], [-4.75, 3.41, 34.21], [-13.5, -0.62, 34.21], [-12.17, -0.31, 32.32], [-10.42, -1.86, 32.32], [-4.74, 3.42, 30.43], [-13.48, -0.6, 30.41], [-12.15, -0.3, 28.47], [-10.42, -1.86, 28.55], [-4.6, 3.41, 26.77], [-13.47, -0.61, 26.59], [-6.54, 1.01, 43.23], [-5.99, 3.12, 43.78], [-9.09, -1.56, 41.86], [-8.24, 0.62, 41.76], [-6.91, 0.92, 39.86], [-5.14, -0.62, 39.91], [-4.75, 3.41, 38.0], [-8.25, 0.62, 38.0], [-6.92, 0.93, 36.11], [-6.08, 3.1, 36.11], [-9.09, -1.55, 34.21], [-8.25, 0.62, 34.21], [-6.92, 0.93, 32.32], [-5.16, -0.62, 32.32], [-9.08, -1.57, 30.43], [-8.25, 0.62, 30.44], [-6.95, 0.92, 28.53], [-5.19, -0.64, 28.62], [-8.92, -1.59, 26.82], [-8.14, 0.58, 26.62], [-10.88, -3.95, 43.23], [-10.33, -1.84, 43.78], [-3.83, -0.32, 41.86], [-2.99, 1.86, 41.76], [-11.25, -4.04, 39.86], [-9.48, -5.58, 39.91], [-9.09, -1.55, 38.0], [-2.99, 1.86, 38.0], [-11.26, -4.03, 36.11], [-10.42, -1.86, 36.11], [-3.83, -0.31, 34.21], [-2.99, 1.86, 34.21], [-11.26, -4.03, 32.32], [-9.5, -5.58, 32.32], [-3.81, -0.32, 30.49], [-2.99, 1.86, 30.43], [-11.29, -4.01, 28.48], [-9.54, -5.58, 28.6], [-3.47, -0.22, 27.26], [-2.93, 1.84, 26.54], [-5.63, -2.71, 43.23], [-5.07, -0.6, 43.78], [-8.17, -5.28, 41.86], [-7.33, -3.1, 41.76], [-5.99, -2.8, 39.86], [-11.31, 1.86, 39.91], [-3.83, -0.31, 38.0], [-7.33, -3.1, 38.0], [-6.0, -2.79, 36.11], [-5.16, -0.62, 36.11], [-8.17, -5.27, 34.21], [-7.33, -3.1, 34.21], [-6.0, -2.79, 32.32], [-11.33, 1.86, 32.32], [-8.15, -5.26, 30.47], [-7.3, -3.1, 30.42], [-6.0, -2.82, 28.46], [-11.28, 1.88, 28.44], [-14.92, 1.02, 27.18], [-7.27, -3.13, 26.57], [-7.46, 4.73, 43.23], [-9.41, -5.56, 43.78], [-10.0, 2.16, 41.86], [-9.16, 4.34, 41.76], [-7.83, 4.64, 39.86], [-6.06, 3.1, 39.91], [-8.17, -5.27, 38.0], [-9.16, 4.34, 38.0], [-7.84, 4.65, 36.11], [-9.5, -5.58, 36.11], [-10.01, 2.17, 34.21], [-9.16, 4.34, 34.21], [-7.84, 4.65, 32.32], [-6.08, 3.1, 32.32], [-10.02, 2.15, 30.41], [-9.15, 4.33, 30.42], [-7.8, 4.62, 28.52], [-6.06, 3.08, 28.53], [-9.68, 2.26, 26.77], [-9.04, 4.46, 26.57]], "largest_force_eV_per_A": 0.175}, "notes_on_the_results": {"warnings": ["The joined cell has rearranged, moving an atom of O in KNO₃ by 1.7 Å, and another search could end elsewhere.", "The calculated cell of KNO₃ differs in shape from its measured one by over 5%, so the fit and the strains may not be the real crystal's."]}, "run_times": ["structure search with the learned potential PET-MAD and D3 (240 atoms): 781 s on 16 vCPUs (AMD EPYC).", "r²SCAN+rVV10 potentials and edges of a bulk crystal in our DFT code, 2 runs (2 to 5 atoms): 4 s each on 16 vCPUs (AMD EPYC).", "HSE06 band edges of a bulk crystal in our DFT code, 2 runs (2 to 5 atoms): 9 to 14 s each on 16 vCPUs (AMD EPYC, Intel Xeon).", "r²SCAN+rVV10 relaxation of a slab in our DFT code, 3 runs (100 to 240 atoms): 85 to 2,311 s each on 16 vCPUs (AMD EPYC, Intel Xeon).", "r²SCAN+rVV10 single point of a slab in our DFT code, 3 runs (100 to 240 atoms): 76 to 581 s each on 16 vCPUs (Intel Xeon)."]}